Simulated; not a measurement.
{"formula": "Ca2Ni7", "space_group": "R-3m", "property": "surface energy and work function", "of": {"face": "(0 0 0 1)", "terminations": ["Ni, with Ca at 0.67 Å beneath it as cut", "Ca, with 3 Ni at 1.41 Å beneath it as cut"]}, "method": {"name": "r²SCAN on a slab", "program": "dft", "known_error": "In our r²SCAN tests on four faces of Fe and Ni, work functions were 0.25 to 1.0 eV too low, and Fe's mean surface energy matched measurement; other magnets' are untested."}, "notes": ["The slab was started in the crystal's magnetic order, and no other was tried at the face.", "The surface stress is rough: in our test on one face of a metal, it went from 0.8 to 1.9 N/m with the mesh and the thickness.", "The moments are sizes, for each element's outermost atoms, however deep those lie. Each is within a sphere whose radius is about 0.4 of its atom's shortest bond, so a change in that bond at the face changes the value by that alone.", "The cut breaks 42.7 Ca–Ni (2.93 to 3.09 Å), 14.2 Ca–Ca (3.14 Å) and 14.2 Ni–Ni (2.51 Å) bonds per nm², for the two new faces together.", "The slab's two sides differ, so its energy and stress are their means, and any pair of numbers is in the order of the terminations.", "The slab is bare and stoichiometric. A learned potential (PET-OMat) chose its cut and starting positions, from which r²SCAN relaxed it, with its middle held. A reconstruction may have been missed, and no other thickness was tried.", "The remaining notes are on the crystal's structure and ground state.", "r²SCAN can give a metal moments that are too large, or that the real one lacks, and can choose the wrong order."], "caution": "The crystal's structure or ground state is in some doubt; see the notes after the results.", "structure": {"cell": {"a": 4.935, "c": 35.652}, "sites": [["Ca", "6c", 0, 0, 0.352], ["Ca", "6c", 0, 0, 0.4488], ["Ni", "3a", 0, 0, 0], ["Ni", "6c", 0, 0, 0.1122], ["Ni", "6c", 0, 0, 0.2217], ["Ni", "9d", 0.5, 0, 0.5], ["Ni", "18h", 0.1659, 0.8341, 0.9419]], "relaxed_in": "r²SCAN", "starting_structure": "a calculated one from the Materials Project", "slab": {"atoms": 18, "thickness_A": 11.9, "surface_cell": {"a": 4.93, "b": 4.93, "gamma": 120.0}}}, "values": {"mean_surface_energy_J_per_m2": 1.27, "work_function_eV": [3.29, 2.09], "mean_tensile_surface_stress_averaged_over_directions_N_per_m": 2.5, "outer_atoms_move_out_from_slab_middle_A": [{"Ni": -0.26}, {"Ca": 0.09}], "moment_within_spheres_of_topmost_atoms_μB": [{"Ni": 0.56}, {"Ni": 0.57}], "their_moment_within_spheres_in_the_crystal_μB": [{"Ni": 0.4}, {"Ni": 0.47}]}, "ground_state": {"method": "r²SCAN", "program": "dft", "energy_above_hull_meV_per_atom": 0, "magnetic_order": "ferromagnetic", "kind_of_order_is_decided_in_this_method": false}, "notes_on_the_results": {"notes": ["Another cut of this face gives 1.23 J/m².", "The remaining notes are on the crystal's structure and ground state.", "The magnetic order is undecided, since the lowest states are too close to rank with confidence."]}, "run_times": {"this_property": ["The learned potential PET-OMat, first guess at the structure, which DFT may not use (18 atoms): 9 s on 4 vCPUs (Intel Xeon).", "The learned potential PET-OMat, screening and relaxations of candidate slabs, 3 runs (at most 96 atoms): from 56 s (1 face) to 3.6 min (13 faces) on 16 vCPUs (AMD EPYC), summing to 5.5 min.", "r²SCAN relaxation in a fixed cell, 2 runs (spin-polarised, cell with vacuum, 4 steps): 42 s (18 atoms, 64 k-points) and 73 s (36 atoms, 40 k-points) on 16 vCPUs (AMD EPYC).", "r²SCAN single point (18 atoms, 121 k-points, spin-polarised, cell with vacuum): 97 s on 4 vCPUs (Intel Xeon 6975P-C).", "r²SCAN single point, 4 runs (spin-polarised): from 60 s (18 atoms, 726 k-points) to 5.7 min (36 atoms, 462 k-points) on 16 vCPUs (AMD EPYC), summing to 11 min.", "r²SCAN relaxation in a fixed cell, 3 runs (54 atoms, 24 k-points, spin-polarised, cell with vacuum): from 4.7 min (4 steps) to 8.5 min (5 steps) on 16 vCPUs (AMD EPYC), summing to 20 min.", "r²SCAN single point, 4 runs (spin-polarised): from 3.1 min (18 atoms, 880 k-points) to 9.1 min (54 atoms, 55 k-points, cell with vacuum) on 16 vCPUs (AMD EPYC), summing to 28 min.", "Together these used 18 vCPU-hours.", "These runs were for 5 cuts of its faces together."]}}